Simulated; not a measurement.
{"formula": "Sc4Rh2ZnGa", "space_group": "R-3m", "property": "relaxed structure and formation energy", "method": {"name": "r²SCAN", "program": "dft", "known_error": "On alloys and other crystals with few anions or none in our tests, it missed measured formation enthalpies by 0.05 eV per atom and volumes by 1.5% on average. Its competing phases and elements may have used any of our builds. Put on one zero, their energies agreed within 0.13 meV per atom in nine of ten, but about one magnetic run in fifty ended in another state."}, "notes": ["A learned potential took the relaxation's first steps, and DFT finished it. No distortion of lower symmetry was looked for, except any that an order of spins or orbitals brings, so the crystal may be unstable against one.", "The hull is built from a list of measured and predicted phases of these elements, in the same method. Most of those were relaxed by a learned potential and then loosely by DFT, which in a few left the potential's cell as it was.", "In our tests the cohesive energies of 22 transition metals missed by 0.4 eV per atom on average, and a compound carries its elements' errors in proportion.", "The states at the Fermi level are averaged over about 0.1 eV.", "A label such as Sc1 counts that element's sites, in the structure's order.", "The formation energy is relative to hcp Sc (ferromagnetic in r²SCAN, unlike the real metal; the moments lower that metal by about 40 meV per Sc atom), fcc Rh, hcp Zn and α-Ga.", "Our list of phases has no other structure of this formula, so none was compared."], "structure": {"cell": {"a": 4.629, "c": 22.7}, "sites": [["Sc", "6c", 0, 0, 0.1241], ["Sc", "6c", 0, 0, 0.3742], ["Rh", "6c", 0, 0, 0.2496], ["Zn", "3a", 0, 0, 0], ["Ga", "3b", 0, 0, 0.5]], "relaxed_in": "r²SCAN", "before_relaxation": {"source": "a calculated one from the Alexandria database", "space_group": "R-3m", "cell": {"a": 4.657, "c": 22.785}, "sites": [["Sc", "6c", 0, 0, 0.1244], ["Sc", "6c", 0, 0, 0.3742], ["Rh", "6c", 0, 0, 0.2497], ["Zn", "3a", 0, 0, 0], ["Ga", "3b", 0, 0, 0.5]]}}, "values": {"formation_energy_eV_per_atom": -0.764, "energy_above_hull_meV_per_atom": 53, "cohesive_energy_eV_per_atom": 4.68, "band_gap_eV": 0.0, "states_at_fermi_level_per_eV_per_atom": 0.46, "unenhanced_sommerfeld_coefficient_mJ_per_K2_per_mol_of_atoms": 1.08, "density_g_per_cm3": 6.16, "volume_Å3_per_atom": 17.55, "magnetic_order": "none", "dimensions_of_bonding": 3, "is_polar": false, "nearest_neighbours_Å": {"Sc–Zn": 2.82, "Sc–Rh": 2.83, "Sc–Ga": 2.84}, "neighbours": {"Sc1": "1 Zn at 2.82 Å, 4 Rh (3 at 2.83 and 1 at 2.85 Å), 3 Ga at 2.84 Å and 6 Sc (3 at 3.27 and 3 at 3.30 Å)", "Sc2": "4 Rh (1 at 2.83 and 3 at 2.84 Å), 3 Zn at 2.83 Å, 1 Ga at 2.86 Å and 6 Sc (3 at 3.25 and 3 at 3.27 Å)", "Rh": "8 Sc (4 at 2.83, 3 at 2.84 and 1 at 2.85 Å), 3 Ga at 3.27 Å and 3 Zn at 3.28 Å", "Zn": "8 Sc (2 at 2.82 and 6 at 2.83 Å) and 6 Rh at 3.28 Å", "Ga": "8 Sc (6 at 2.84 and 2 at 2.86 Å) and 6 Rh at 3.27 Å"}, "lowest_mixture_of_other_formulas": [{"formula": "ScRh", "space_group": "Pm-3m", "share_of_atoms": 0.5, "formation_energy_eV_per_atom": -1.075, "structure_is_from": "the Materials Project"}, {"formula": "Sc3Zn2Ga", "space_group": "P-3m1", "share_of_atoms": 0.3, "formation_energy_eV_per_atom": -0.509, "structure_is_from": "Alexandria"}, {"formula": "Sc3Ga2", "space_group": "I4/mcm", "share_of_atoms": 0.125, "formation_energy_eV_per_atom": -0.643, "structure_is_from": "the Materials Project"}, {"formula": "ScZnGa", "space_group": "P6_3mc", "share_of_atoms": 0.075, "formation_energy_eV_per_atom": -0.617, "structure_is_from": "our own calculations"}], "energy_above_that_mixture_meV_per_atom": 53}, "notes_on_the_results": {"notes": ["No lower state came from starting with parallel or opposed spins."]}, "run_times": {"relaxation_and_ground_state": ["The learned potential PET-MAD, first guess at the structure, which DFT may not use (8 atoms): 12 s on 4 vCPUs (AMD EPYC).", "r²SCAN single point, 9 runs: from 8 s (8 atoms, 64 k-points, spin-polarised) to 32 s (16 atoms, 128 k-points, spin-polarised, light settings) on 4 vCPUs (AMD EPYC), summing to 2.8 min.", "r²SCAN single point, 2 runs (16 atoms, 128 k-points, spin-polarised, light settings): 17 to 24 s each on 16 vCPUs (AMD EPYC).", "r²SCAN relaxation (8 atoms, 256 k-points, 5 steps): 20 s on 4 vCPUs (AMD EPYC).", "r²SCAN single point with band energies (8 atoms, 392 k-points, bands at 154 k-points): 19 s on 4 vCPUs (AMD EPYC).", "Together these used 26 vCPU-minutes."]}}